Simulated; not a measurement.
{"formula": "Sr3Mg4Pt4", "space_group": "Immm", "property": "plasma frequency and Fermi velocity", "method": {"name": "r²SCAN", "program": "The DFT code and BoltzTraP2 26.3.1", "known_error": "In our tests on 28 metals, its plasma frequencies missed the measured ones by 13% in the median and were mostly too high, most of all in the magnets Fe and FeSn, at 1.7 and 2.6 times the measured."}, "notes": ["BoltzTraP2 interpolated the bands from 965 irreducible k-points. The sums over the Fermi surface are at 300 K, without spin–orbit coupling. The plasma frequency is Drude's, unscreened. All electrons are taken to have one mean free path λ, which isn't calculated. Correlations that make electrons heavier are left out."], "structure": {"cell": {"a": 4.39, "b": 7.779, "c": 14.699}, "sites": [["Sr", "2a", 0, 0, 0], ["Sr", "4j", 0.5, 0, 0.3816], ["Mg", "8l", 0, 0.3061, 0.3254], ["Pt", "4h", 0, 0.1802, 0.5], ["Pt", "4i", 0, 0, 0.2223]], "relaxed_in": "r²SCAN", "starting_structure": "a calculated one from the Alexandria database"}, "values": {"plasma_frequency_eV": 3.57, "rms_fermi_velocity_1e5_m_per_s": 5.67, "resistivity_times_mean_free_path_1e-16_ohm_m2": 23.4, "lowest_plasma_frequency_eV": 2.62, "highest_plasma_frequency_eV": 4.42, "resistivity_times_mean_free_path_along_best_axis_1e-16_ohm_m2": 15.6, "resistivity_times_mean_free_path_along_worst_axis_1e-16_ohm_m2": 43.6}, "ground_state": {"method": "r²SCAN", "program": "dft", "energy_above_hull_meV_per_atom": 35, "magnetic_order": "none"}, "notes_on_the_results": {"notes": ["The plasma frequency is 4.42 eV along b, 3.45 along a and 2.62 along c, with a root mean square of 3.57. On their own k-mesh, these sums have 0.35 states per eV and atom at the Fermi level.", "The resistivity times λ is 15.6 × 10⁻¹⁶ Ω m² along b, 24.4 along a and 43.6 along c, with a harmonic mean of 23.4."]}, "run_times": {"this_property": ["r²SCAN single point with band energies, 7 runs (11 atoms, 192 k-points): from 8 s (bands at 60 k-points) to 34 s (bands at 965 k-points) on 16 vCPUs (AMD EPYC), summing to 2.3 min.", "BoltzTraP2, band interpolation and Boltzmann transport, 4 runs (11 atoms, 5 bands): from 5 s (372 irreducible k-points) to 10 s (965 irreducible k-points) on 4 vCPUs (AMD EPYC), summing to 28 s.", "Together these used 38 vCPU-minutes."]}}